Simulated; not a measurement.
{"formula": "CsLiPdF6", "space_group": "P312", "property": "Bader charges", "method": {"name": "r²SCAN, with Bader's analysis of the density", "program": "our DFT code", "known_error": "In our tests on over 100 crystals, our DFT code's and VASP's mean charges of an element differed by 0.01 e in the median, and by about 0.3 e at most, in perchlorates, where our DFT code's match a calculation with all the electrons."}, "notes": ["A Bader charge is not an oxidation state: in a salt it's usually smaller, and in an alloy it also counts how the atoms share the space.", "Our own script averages the atoms' charges, and gives any maximum of the density on a bond between two like atoms of a non-metal or metalloid to those atoms.", "The remaining notes are on the crystal's structure and ground state.", "In our tests on compounds of Rh, Ir, Pd, Pt or Au with oxygen or a halogen, the gap in r²SCAN was typically 30 to 50% narrower than HSE06's, which may itself be too wide."], "values": {"mean_charges_e": {"Cs": 0.96, "Li": 0.92, "Pd": 1.89, "F": -0.63}, "mean_basin_volumes_Å3": {"Cs": 36.5, "Li": 3.0, "Pd": 10.4, "F": 15.7}}, "structure": {"cell": {"a": 5.223, "c": 6.645}, "sites": [["Cs", "1a", 0, 0, 0], ["Li", "1d", "1/3", "2/3", 0.5], ["Pd", "1f", "2/3", "1/3", 0.5], ["F", "6l", 0.3745, 0.0193, 0.6626]], "relaxed_in": "r²SCAN", "starting_structure": "a calculated one from the Alexandria database"}, "ground_state": {"method": "r²SCAN", "program": "our DFT code", "energy_above_hull_meV_per_atom": 31, "magnetic_order": "none"}, "notes_on_the_results": {"notes": ["The basins leave out 8% of the cell, where the density is under 0.001 electrons per bohr³."]}, "run_times": {"this_property": ["Our DFT code, r²SCAN single point with Bader charges (9 atoms, 294 k-points): 10 s on 4 vCPUs (Intel Xeon)."]}}